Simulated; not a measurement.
{"material": "amorphous SiO₂/largely crystalline HfO₂ with an oxide layer of 75% Ge and 25% Ce", "family": "dipole layers between amorphous silica and largely crystalline hafnia", "design": {"dopant": "Ge", "codopant": "Ce", "share": 25}, "added_cations_1e14_per_cm2": {"Ce": 1.81, "Ge": 5.44}, "method": "Learned potentials made this structure. NEP89 quenched the two films, and PET-MAD relaxed them, and then, with every mass set to 25 u, melted the middle of the stack at 5000 K, held it at 3200 K for 4.5 ps, cooled it to 1400 K in 9 ps and then to 100 K, and relaxed it. r²SCAN at 500 eV (PAW, Γ point, dipole correction) then relaxed it for up to 12 steps, towards 0.12 eV/Å. Atoms tagged 0 stayed where the potentials put them, and those tagged 2 moved as one body. The undoped stacks' and crystalline oxides' values were calculated beforehand in the DFT code, with the same PAW files. A threshold shift is the vacuum step of a blank, which is the same stack with a layer of HfO₂, less this stack's.", "check_against_measurements": "This method missed its check: for six elements, differences between mean shifts were 0.32 V off, where 0.25 was allowed and predicting no change gives 0.44. That supports a large change's direction, and not its size. The other quantities are unchecked. No measured shift was compared for Ce. No measured shift was compared for Ge.", "limits": "There is no silicon channel, gate metal or fixed charge, and the layer was put at the interface by hand. The potentials have no explicit long-range electrostatics. PET-MAD's energies favour large dipoles more than r²SCAN's do, so it probably exaggerates differences between layers. The slab's free faces can set its gap. The melt's height is fixed by an assumed volume for each oxide, which the added thickness mostly repeats.", "note": "This is one small glass. Its step scatters from glass to glass by 0.6 to 1.2 V, depending on the layer, so only the mean of many is a prediction. A state's shares are as the DFT code divides it among the atoms, and another division would give other shares.", "zero_of_the_shifts": "The blank only adds HfO₂ to HfO₂, which should shift nothing, yet its vacuum step lies 0.26 ± 0.05 V from that of the stack with no layer, for an unknown cause. So the zero of these shifts is unsure by about that much, and those from the blank were mostly more negative than the measured ones.", "threshold_shift_of_all_cells_V": {"mean": -0.281, "standard_error": 0.07, "cells": 121, "mean_from_the_stack_with_no_layer": -0.006}, "r2SCAN": {"vacuum_step_hafnia_less_silica_eV": -1.665, "slab_gap_eV": 2.156, "highest_filled_state_shares": {"O": 0.95, "Si": 0.0, "Hf": 0.04, "Ge": 0.0, "Ce": 0.01}, "lowest_empty_state_shares": {"O": 0.03, "Si": 0.0, "Hf": 0.0, "Ge": 0.0, "Ce": 0.97}, "threshold_shift_V": 0.296, "largest_force_left_eV_per_angstrom": 0.077, "dopants": {"Ce": {"effective_coordination_number": 4.61, "oxygen_bond_angstrom": 2.18, "share_of_its_oxygens_on_Si": 0.45, "share_of_its_oxygens_on_Hf": 0.45}, "Ge": {"effective_coordination_number": 4.1, "oxygen_bond_angstrom": 1.766, "share_of_its_oxygens_on_Si": 0.4, "share_of_its_oxygens_on_Hf": 0.35}}, "Si_O_Si_bridges": 40, "oxygens_on_one_Si": 16, "O_O_bonds": 0}, "structure_from_the_learned_potentials": {"cell_angstrom": [10.5, 10.5, 29.0], "elements": "O O Si O O O O Si Si O O Si O O O Si O O Si Si Si O O Si O O O Si O O Si Si O O O O O Si Si O O O Si Si O O Si O O Si O O O O O O O O O Si O Si Si O O O O Si Si O O Si Hf O O O Hf Hf O O O Hf O Hf O Hf Hf O O Hf Hf O O O O Hf O O O O Hf Hf O Hf Hf O O O O O O O O O Hf Hf Hf Hf O O O O O Hf O O Hf O O O O Hf O O O Hf Hf O O O Hf O O O O Ge O O Ce O O Ge O O O O Ge O O Ge O Ce O O O O Ge Ge", "tags": "100010111010110001101101111100110011101101010001000101011110010100001000112212121111212222222122211212122112112211121222122111111112122211221221111111111111111111111111", "positions_angstrom": [[9.669, 2.44, 11.094], [0.514, 7.755, 7.969], [7.578, 5.099, 6.007], [5.448, 2.96, 7.361], [7.476, 1.118, 10.421], [6.96, 9.418, 5.79], [4.054, 4.75, 17.538], [8.041, 2.435, 11.129], [2.71, 0.482, 9.508], [1.35, 4.02, 5.423], [2.495, 9.466, 13.342], [0.034, 3.964, 6.407], [1.312, 1.202, 9.98], [4.79, 8.697, 12.267], [3.249, 5.728, 5.653], [6.077, 6.374, 8.261], [7.47, 6.648, 5.433], [9.833, 6.136, 9.684], [0.29, 1.247, 11.264], [3.808, 7.034, 6.417], [5.961, 4.494, 10.437], [7.349, 3.651, 10.322], [5.039, 7.69, 5.588], [6.596, 1.71, 13.955], [0.838, 6.03, 11.823], [1.176, 1.511, 12.589], [5.75, 4.553, 12.056], [8.778, 9.229, 11.367], [6.71, 7.757, 7.694], [0.316, 5.029, 7.599], [7.946, 0.247, 9.157], [3.274, 9.175, 11.932], [4.504, 6.445, 7.791], [2.979, 3.756, 7.494], [7.562, 2.336, 12.708], [3.36, 10.432, 10.9], [8.824, 5.275, 12.068], [4.164, 3.02, 8.318], [9.809, 6.278, 11.31], [0.996, 7.796, 14.892], [4.05, 3.232, 5.17], [1.954, 6.101, 9.441], [5.555, 2.891, 5.755], [1.502, 9.286, 14.61], [9.461, 0.794, 8.601], [3.743, 1.508, 8.727], [9.966, 0.881, 7.071], [8.206, 9.288, 9.823], [0.534, 10.145, 6.759], [2.902, 4.169, 5.903], [2.411, 9.718, 8.498], [6.144, 6.0, 9.828], [6.595, 4.036, 5.243], [9.662, 5.395, 15.007], [0.008, 2.388, 6.795], [3.291, 7.591, 18.118], [7.59, 9.426, 12.454], [3.44, 5.722, 11.644], [2.446, 8.044, 11.138], [0.559, 6.25, 8.609], [9.084, 4.483, 5.841], [6.919, 8.807, 18.982], [1.488, 8.949, 7.413], [4.706, 3.794, 9.657], [8.576, 0.774, 6.261], [6.12, 1.372, 5.58], [6.996, 5.216, 7.542], [7.029, 0.372, 6.516], [2.179, 6.454, 11.024], [2.605, 8.134, 6.527], [6.599, 0.377, 8.14], [6.583, 7.89, 6.07], [10.161, 6.942, 16.086], [2.024, 3.906, 18.983], [6.712, 5.679, 23.822], [1.793, 0.431, 22.016], [4.208, 3.838, 19.486], [2.904, 9.178, 22.298], [0.298, 10.368, 14.587], [9.57, 3.929, 21.817], [6.107, 3.086, 14.66], [2.185, 5.724, 18.16], [5.62, 9.536, 19.633], [0.101, 3.806, 19.848], [4.27, 2.181, 23.786], [1.763, 9.169, 18.326], [0.318, 0.427, 23.403], [4.323, 0.432, 21.822], [9.518, 2.18, 23.777], [2.907, 2.18, 22.307], [8.154, 5.678, 22.294], [9.517, 5.683, 23.773], [6.714, 9.174, 23.822], [3.284, 2.18, 20.284], [1.461, 2.179, 23.83], [5.569, 0.425, 23.407], [4.32, 3.928, 21.823], [3.099, 9.249, 20.083], [6.351, 7.268, 19.236], [7.039, 3.926, 22.015], [4.409, 7.604, 19.738], [5.567, 7.426, 23.4], [8.915, 6.882, 17.872], [5.568, 3.927, 23.408], [8.156, 2.178, 22.3], [6.326, 6.551, 16.81], [3.526, 5.771, 20.055], [1.79, 3.929, 22.016], [6.174, 4.337, 19.489], [8.253, 9.102, 19.887], [9.568, 7.427, 21.811], [7.04, 0.427, 22.012], [8.433, 5.939, 20.229], [0.838, 7.453, 17.79], [7.334, 2.608, 18.587], [0.315, 3.928, 23.405], [5.46, 4.814, 15.87], [2.904, 5.68, 22.3], [1.46, 5.681, 23.824], [9.572, 0.432, 21.815], [7.529, 0.804, 14.913], [4.318, 7.426, 21.816], [6.713, 2.175, 23.826], [4.232, 0.58, 19.656], [9.004, 3.967, 18.638], [8.206, 1.938, 20.252], [9.683, 0.424, 19.544], [6.968, 4.01, 17.06], [8.678, 8.231, 15.547], [9.951, 10.367, 11.484], [3.012, 0.498, 17.989], [0.315, 7.428, 23.397], [0.397, 9.117, 19.867], [1.787, 7.429, 22.005], [4.27, 9.176, 23.772], [8.154, 9.177, 22.292], [7.454, 5.565, 18.436], [4.044, 5.074, 14.465], [7.038, 7.428, 22.005], [1.462, 9.175, 23.822], [9.891, 7.3, 19.648], [9.519, 9.179, 23.768], [4.268, 5.681, 23.778], [0.723, 5.837, 19.775], [0.421, 1.875, 19.817], [7.005, 7.996, 16.014], [9.442, 7.809, 11.663], [5.947, 8.598, 14.768], [8.098, 4.472, 13.892], [9.382, 2.857, 15.396], [1.007, 2.129, 16.633], [2.338, 1.01, 16.396], [5.529, 0.637, 13.361], [3.124, 1.581, 14.934], [5.385, 1.97, 18.795], [6.708, 5.74, 14.539], [6.035, 9.443, 13.233], [8.4, 1.032, 17.938], [6.982, 9.138, 17.411], [0.398, 3.681, 15.717], [1.398, 3.745, 14.288], [9.344, 0.59, 15.968], [0.879, 5.062, 16.736], [2.256, 9.728, 16.058], [0.161, 10.302, 17.716], [3.493, 3.033, 12.539], [2.272, 2.41, 13.591], [4.15, 4.643, 12.804]]}, "structure_after_r2SCAN": {"cell_angstrom": [10.5, 10.5, 29.0], "elements": "O O Si O O O O Si Si O O Si O O O Si O O Si Si Si O O Si O O O Si O O Si Si O O O O O Si Si O O O Si Si O O Si O O Si O O O O O O O O O Si O Si Si O O O O Si Si O O Si Hf O O O Hf Hf O O O Hf O Hf O Hf Hf O O Hf Hf O O O O Hf O O O O Hf Hf O Hf Hf O O O O O O O O O Hf Hf Hf Hf O O O O O Hf O O Hf O O O O Hf O O O Hf Hf O O O Hf O O O O Ge O O Ce O O Ge O O O O Ge O O Ge O Ce O O O O Ge Ge", "tags": "100010111010110001101101111100110011101101010001000101011110010100001000112212121111212222222122211212122112112211121222122111111112122211221221111111111111111111111111", "positions_angstrom": [[9.701, 2.505, 11.014], [0.514, 7.755, 7.969], [7.578, 5.099, 6.007], [5.448, 2.96, 7.361], [7.494, 1.184, 10.402], [6.96, 9.418, 5.79], [4.158, 5.042, 17.398], [8.08, 2.513, 11.069], [2.706, 0.498, 9.477], [1.35, 4.02, 5.423], [2.586, 9.619, 13.281], [0.034, 3.964, 6.407], [1.31, 1.23, 9.911], [4.86, 8.814, 12.195], [3.249, 5.728, 5.653], [6.077, 6.374, 8.261], [7.47, 6.648, 5.433], [9.836, 6.197, 9.67], [0.311, 1.31, 11.2], [3.808, 7.034, 6.417], [5.987, 4.523, 10.399], [7.39, 3.718, 10.254], [5.039, 7.69, 5.588], [6.599, 1.885, 13.878], [0.885, 6.154, 11.794], [1.208, 1.609, 12.507], [5.803, 4.603, 12.019], [8.802, 9.309, 11.371], [6.71, 7.757, 7.694], [0.316, 5.029, 7.599], [7.942, 0.276, 9.155], [3.331, 9.262, 11.879], [4.504, 6.445, 7.791], [2.979, 3.756, 7.494], [7.615, 2.474, 12.653], [3.391, 10.513, 10.86], [8.888, 5.319, 11.978], [4.164, 3.02, 8.318], [9.859, 6.376, 11.28], [1.118, 7.948, 14.794], [4.05, 3.232, 5.17], [1.964, 6.133, 9.422], [5.555, 2.891, 5.755], [1.556, 9.458, 14.512], [9.461, 0.794, 8.601], [3.743, 1.508, 8.727], [9.966, 0.881, 7.071], [8.191, 9.329, 9.846], [0.534, 10.145, 6.759], [2.902, 4.169, 5.903], [2.411, 9.718, 8.498], [6.154, 6.038, 9.826], [6.595, 4.036, 5.243], [9.786, 5.484, 14.93], [0.008, 2.388, 6.795], [3.413, 7.89, 17.942], [7.647, 9.57, 12.474], [3.514, 5.825, 11.57], [2.498, 8.127, 11.101], [0.559, 6.25, 8.609], [9.084, 4.483, 5.841], [7.083, 9.114, 18.781], [1.488, 8.949, 7.413], [4.729, 3.811, 9.641], [8.576, 0.774, 6.261], [6.12, 1.372, 5.58], [6.996, 5.216, 7.542], [7.029, 0.372, 6.516], [2.226, 6.541, 10.98], [2.605, 8.134, 6.527], [6.599, 0.377, 8.14], [6.583, 7.89, 6.07], [10.259, 7.116, 15.949], [2.156, 4.217, 18.842], [6.895, 6.005, 23.635], [1.976, 0.757, 21.829], [4.345, 4.146, 19.332], [3.087, 9.504, 22.111], [0.288, 10.454, 14.444], [9.752, 4.255, 21.63], [6.087, 3.262, 14.564], [2.306, 6.012, 17.992], [5.76, 9.872, 19.341], [0.212, 4.125, 19.651], [4.452, 2.507, 23.599], [1.89, 9.448, 18.152], [0.5, 0.753, 23.216], [4.506, 0.757, 21.635], [9.701, 2.506, 23.59], [3.09, 2.506, 22.12], [8.336, 6.004, 22.107], [9.699, 6.009, 23.586], [6.896, 9.5, 23.635], [3.428, 2.491, 20.106], [1.643, 2.505, 23.643], [5.751, 0.751, 23.22], [4.503, 4.254, 21.636], [3.26, 9.557, 19.9], [6.512, 7.588, 19.077], [7.222, 4.252, 21.828], [4.556, 7.921, 19.541], [5.75, 7.751, 23.213], [9.035, 7.17, 17.705], [5.75, 4.252, 23.221], [8.338, 2.503, 22.113], [6.372, 6.793, 16.684], [3.668, 6.098, 19.886], [1.973, 4.254, 21.83], [6.311, 4.642, 19.326], [8.392, 9.423, 19.717], [9.75, 7.753, 21.624], [7.223, 0.753, 21.826], [8.594, 6.229, 20.047], [0.939, 7.743, 17.629], [7.451, 2.89, 18.403], [0.498, 4.254, 23.218], [5.511, 5.031, 15.759], [3.086, 6.006, 22.113], [1.642, 6.007, 23.637], [9.754, 0.758, 21.628], [7.511, 1.01, 14.874], [4.501, 7.752, 21.629], [6.895, 2.501, 23.639], [4.35, 0.894, 19.452], [9.126, 4.27, 18.416], [8.366, 2.285, 20.071], [9.83, 0.748, 19.367], [7.077, 4.273, 16.884], [8.718, 8.217, 15.252], [9.985, 10.431, 11.454], [3.078, 0.812, 17.829], [0.498, 7.754, 23.21], [0.54, 9.431, 19.699], [1.969, 7.755, 21.818], [4.453, 9.502, 23.586], [8.336, 9.503, 22.105], [7.581, 5.844, 18.272], [4.075, 5.22, 14.371], [7.22, 7.754, 21.818], [1.644, 9.501, 23.635], [10.033, 7.613, 19.467], [9.702, 9.505, 23.581], [4.451, 6.007, 23.591], [0.855, 6.147, 19.616], [0.558, 2.203, 19.632], [7.085, 8.19, 15.846], [9.439, 7.88, 11.678], [5.942, 8.873, 14.73], [8.099, 4.615, 13.774], [9.402, 3.029, 15.167], [0.985, 2.397, 16.402], [2.328, 1.28, 16.265], [5.557, 0.828, 13.222], [3.144, 1.809, 14.813], [5.5, 2.284, 18.6], [6.759, 5.932, 14.417], [6.054, 9.633, 13.159], [8.502, 1.307, 17.791], [7.259, 9.368, 17.204], [0.374, 3.999, 15.485], [1.381, 3.95, 14.053], [9.414, 0.854, 15.814], [1.01, 5.297, 16.597], [2.286, 9.981, 15.94], [0.277, 10.613, 17.554], [3.516, 3.159, 12.411], [2.276, 2.582, 13.46], [4.194, 4.742, 12.729]]}, "run_times": ["melt and quench of 2 cells with the learned potential PET-MAD, 64 runs (168 atoms): 2,099 to 6,248 s each on 4 vCPUs (AMD EPYC, Intel Xeon).", "r²SCAN relaxation, 127 runs (168 atoms): 336 to 10,335 s each on 16 vCPUs (AMD EPYC, Intel Xeon).", "HSE06 single point, 4 runs (168 atoms): 605 to 1,280 s each on 16 vCPUs (AMD EPYC, Intel Xeon)."]}